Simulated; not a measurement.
{"formula": "MnCu2Al3", "space_group": "P4/mmm", "property": "relaxed structure and formation energy", "method": {"name": "r²SCAN", "program": "dft", "known_error": "On magnetic metals in our tests, it missed measured formation enthalpies by 0.08 eV per atom and volumes by 2% on average. Its competing phases and elements may have used any of our builds. Put on one zero, their energies agreed within 0.13 meV per atom in nine of ten, but about one magnetic run in fifty ended in another state."}, "notes": ["A learned potential took the relaxation's first steps, and DFT finished it. No distortion of lower symmetry was looked for, except any that an order of spins or orbitals brings, so the crystal may be unstable against one.", "The hull is built from a list of measured and predicted phases of these elements, in the same method. Most of those were relaxed by a learned potential and then loosely by DFT, which in a few left the potential's cell as it was.", "In our tests the cohesive energies of 22 transition metals missed by 0.4 eV per atom on average, and a compound carries its elements' errors in proportion.", "The states at the Fermi level are averaged over about 0.1 eV.", "A label such as Al1 counts that element's sites, in the structure's order.", "The formation energy is relative to antiferromagnetic δ-Mn (lower in r²SCAN than its usual form), fcc Cu and fcc Al.", "Our list of phases has no other structure of this formula, so none was compared.", "r²SCAN can give a metal moments that are too large, or that the real one lacks, and can choose the wrong order."], "caution": "Some of these results are doubtful; see the notes after them.", "structure": {"cell": {"a": 2.85, "c": 9.713}, "sites": [["Mn", "1a", 0, 0, 0], ["Cu", "2g", 0, 0, 0.3395], ["Al", "1d", 0.5, 0.5, 0.5], ["Al", "2h", 0.5, 0.5, 0.1736]], "relaxed_in": "r²SCAN", "before_relaxation": {"source": "a calculated one from the Alexandria database", "space_group": "P4/mmm", "cell": {"a": 2.843, "c": 9.876}, "sites": [["Mn", "1a", 0, 0, 0], ["Cu", "2g", 0, 0, 0.3355], ["Al", "1d", 0.5, 0.5, 0.5], ["Al", "2h", 0.5, 0.5, 0.1652]]}}, "values": {"formation_energy_eV_per_atom": -0.25, "energy_above_hull_meV_per_atom": 18, "cohesive_energy_eV_per_atom": 3.88, "band_gap_eV": 0.0, "states_at_fermi_level_per_eV_per_atom": 0.25, "unenhanced_sommerfeld_coefficient_mJ_per_K2_per_mol_of_atoms": 0.59, "density_g_per_cm3": 5.53, "volume_Å3_per_atom": 13.15, "magnetic_order": "ferromagnetic", "kind_of_order_is_decided_in_this_method": false, "net_moment_μB_per_formula_unit": 2.89, "dimensions_of_bonding": 3, "is_polar": false, "nearest_neighbours_Å": {"Cu–Al": 2.55, "Mn–Al": 2.63}, "neighbours": {"Mn": "8 Al at 2.63 Å and 4 Mn at 2.85 Å [cuboctahedron]", "Cu": "8 Al (4 at 2.55 and 4 at 2.58 Å) and 4 Cu at 2.85 Å", "Al1": "8 Cu at 2.55 Å and 4 Al at 2.85 Å", "Al2": "4 Cu at 2.58 Å, 4 Mn at 2.63 Å and 4 Al at 2.85 Å"}, "shortest_distances_of_other_pairs_Å": {"Mn–Cu": 3.3}, "lowest_mixture_of_other_formulas": [{"formula": "MnCuAl2", "space_group": "P4/mmm", "share_of_atoms": 0.667, "formation_energy_eV_per_atom": -0.283, "structure_is_from": "the Materials Project"}, {"formula": "CuAl", "space_group": "C2/m", "share_of_atoms": 0.333, "formation_energy_eV_per_atom": -0.238, "structure_is_from": "the Materials Project"}], "energy_above_that_mixture_meV_per_atom": 18}, "notes_on_the_results": {"notes": ["The relaxed crystal is itself among the listed phases, one from Alexandria.", "The magnetic order is undecided, since the lowest states are too close to rank with confidence."]}, "run_times": {"relaxation_and_ground_state": ["The learned potential PET-OMat, first guess at the structure, which DFT may not use (6 atoms): 10 s on 4 vCPUs (AMD EPYC).", "r²SCAN single point, 8 runs (spin-polarised): from 8 s (6 atoms, 128 k-points) to 20 s (12 atoms, 288 k-points, light settings) on 4 vCPUs (AMD EPYC), summing to 1.8 min.", "r²SCAN single point, 6 runs (spin-polarised): from 9 s (12 atoms, 288 k-points, light settings) to 19 s (24 atoms, 144 k-points, light settings) on 16 vCPUs (AMD EPYC), summing to 86 s.", "r²SCAN relaxation, 4 runs (spin-polarised): from 10 s (6 atoms, 484 k-points, 7 steps) to 14 s (12 atoms, 240 k-points, 6 steps) on 16 vCPUs (AMD EPYC), summing to 49 s.", "r²SCAN single point with band energies (6 atoms, 1,152 k-points, bands at 256 k-points, spin-polarised): 12 s on 16 vCPUs (AMD EPYC).", "Together these used 47 vCPU-minutes."]}}